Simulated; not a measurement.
{"formula": "NaGeTaO5", "space_group": "C2/c", "property": "phonon spectrum", "method": {"name": "harmonic phonons by finite displacements in r²SCAN", "program": "The DFT code for the forces and phonopy 4.13 for the dynamical matrices, with our own scripts for the force constants, their interpolation and the sums", "known_error": "In our tests of r²SCAN on insulators without moments, the highest optical frequency at Γ, without any longitudinal shift, was typically 1.3% from the measured one (91 crystals) and the entropy at 298 K 1.2% (62), with nine in ten within about 6 and 4%, but one soft polar mode was 30% too low. Those tests had phonopy's usual interpolation, and not this one, which hasn't been tested against measurement. It's least sure for the softest sound waves, which it can make too stiff or too soft, and so for the displacements, above all in layers, chains or molecules."}, "notes": ["The force constants are from frozen waves at 6 distinct wavevectors, on a superlattice that is at least 11 Å across. One further wave was calculated apart, and the interpolation doesn't use it.", "The LO–TO splitting is from Born charges and ε∞ found by perturbation theory with r²SCAN.", "The sums over the modes are given whether or not the crystal survives to each temperature, and leave out anharmonicity and thermal expansion.", "An instability between the calculated wavevectors could be missed, as could a weak one to a uniform strain.", "The Debye temperature is that of a Debye spectrum with the same mean frequency, and can lie far from the usual one, which rests on the sound waves.", "Wavevectors q are in the reciprocal axes of the conventional cell. After ≡ comes the shortest equivalent one.", "The values leave out spin–orbit coupling.", "The remaining notes are on the crystal's structure and ground state.", "In a wide-gap oxide of Ti, V, Nb, Ta, Mo or W, the gap in r²SCAN is typically 0 to 15% below the measured edge of absorption, by our tests."], "values": {"has_imaginary_modes": false, "highest_frequency_cm-1": 962, "optical_frequencies_at_gamma_cm-1": [59, 67, 83, 88, 105, 121, 135, 136, 158, 160, 184, 184, 215, 220, 227, 231, 238, 240, 242, 252, 271, 316, 329, 330, 348, 376, 394, 406, 415, 438, 439, 461, 468, 495, 503, 525, 699, 714, 725, 754, 756, 762, 865, 917, 958], "frequencies_at_zone_boundary_cm-1": {"q = (1, 0, 0) ≡ (0, 1, 0)": [20, 55, 77, 85, 104, 106, 136, 138, 142, 144, 155, 167, 179, 181, 181, 192, 206, 221, 230, 231, 259, 263, 263, 301, 303, 314, 335, 339, 386, 403, 422, 425, 425, 477, 478, 487, 487, 495, 512, 713, 727, 747, 748, 766, 860, 873, 932, 951], "q = (1/2, 1/2, 0)": [29, 63, 66, 78, 86, 102, 113, 115, 141, 151, 155, 157, 158, 178, 193, 204, 208, 218, 224, 224, 258, 261, 272, 279, 308, 308, 318, 369, 398, 403, 409, 434, 438, 444, 449, 491, 499, 507, 526, 708, 729, 733, 748, 758, 857, 884, 917, 962], "q = (0, 0, 1/2)": [57, 57, 81, 81, 99, 99, 104, 104, 141, 141, 155, 155, 169, 169, 200, 200, 227, 227, 230, 230, 248, 248, 299, 299, 313, 313, 346, 346, 386, 386, 421, 421, 426, 426, 469, 469, 500, 500, 706, 706, 709, 709, 758, 758, 873, 873, 941, 941], "q = (1/2, 1/2, 1/2)": [63, 68, 69, 81, 95, 104, 115, 130, 140, 150, 152, 158, 173, 180, 196, 211, 217, 221, 225, 244, 251, 263, 270, 292, 299, 325, 342, 351, 370, 386, 420, 424, 443, 447, 455, 475, 487, 521, 673, 690, 709, 741, 756, 759, 852, 867, 931, 951], "q = (1, 0, 1/2) ≡ (0, 1, 1/2)": [67, 67, 95, 95, 107, 107, 143, 143, 148, 148, 163, 163, 171, 171, 187, 187, 222, 222, 229, 229, 267, 267, 292, 292, 298, 298, 358, 358, 395, 395, 400, 400, 444, 444, 471, 471, 497, 497, 674, 674, 732, 732, 754, 754, 866, 866, 940, 940]}, "dispersion_cm-1": {"(ζ, 0, 0)": {"ζ = 0": [0, 0, 0, 59, 67, 83, 88, 105, 121, 135, 136, 160, 172, 184, 184, 215, 220, 227, 231, 238, 240, 252, 269, 316, 329, 330, 346, 348, 392, 394, 406, 415, 438, 439, 468, 478, 495, 503, 533, 714, 721, 725, 756, 762, 865, 903, 917, 958], "ζ = 1/2*": [33, 58, 76, 87, 93, 101, 106, 133, 136, 145, 150, 161, 168, 174, 196, 197, 205, 217, 231, 244, 251, 260, 266, 270, 297, 317, 345, 365, 395, 397, 409, 411, 439, 452, 458, 486, 501, 511, 524, 718, 724, 730, 749, 759, 856, 884, 922, 960], "ζ = 1": [20, 55, 77, 85, 104, 106, 136, 138, 142, 144, 155, 167, 179, 181, 181, 192, 206, 221, 230, 231, 259, 263, 263, 301, 303, 314, 335, 339, 386, 403, 422, 425, 425, 477, 478, 487, 487, 495, 512, 713, 727, 747, 748, 766, 860, 873, 932, 951]}, "(0, ζ, 0)": {"ζ = 0": [0, 0, 0, 59, 67, 83, 88, 107, 121, 135, 136, 158, 160, 184, 185, 215, 220, 231, 236, 240, 242, 243, 271, 278, 316, 329, 348, 354, 376, 406, 414, 438, 439, 461, 467, 473, 495, 503, 525, 699, 725, 754, 756, 762, 858, 881, 917, 958], "ζ = 1/2*": [34, 41, 72, 74, 95, 97, 106, 129, 129, 151, 153, 155, 163, 172, 184, 200, 203, 231, 237, 238, 244, 265, 275, 275, 324, 326, 331, 342, 393, 395, 412, 425, 434, 469, 474, 477, 497, 498, 523, 707, 724, 751, 752, 762, 860, 875, 926, 954], "ζ = 1": [20, 55, 77, 85, 104, 106, 136, 138, 142, 144, 155, 167, 179, 181, 181, 192, 206, 221, 230, 231, 259, 263, 263, 301, 303, 314, 335, 339, 386, 403, 422, 425, 425, 477, 478, 487, 487, 495, 512, 713, 727, 747, 748, 766, 860, 873, 932, 951]}, "(0, 0, ζ)": {"ζ = 0": [0, 0, 0, 67, 83, 88, 90, 105, 135, 136, 147, 158, 160, 184, 200, 215, 220, 227, 231, 238, 240, 252, 268, 307, 316, 329, 330, 348, 394, 406, 408, 415, 438, 439, 468, 468, 495, 503, 677, 699, 714, 725, 756, 762, 865, 885, 917, 958], "ζ = 1/4*": [32, 44, 72, 79, 83, 90, 95, 105, 133, 141, 152, 159, 163, 176, 199, 209, 222, 229, 230, 236, 241, 251, 278, 310, 314, 323, 333, 349, 389, 399, 414, 417, 430, 434, 468, 470, 496, 502, 688, 701, 711, 722, 756, 760, 868, 881, 925, 954], "ζ = 1/2": [57, 57, 81, 81, 99, 99, 104, 104, 141, 141, 155, 155, 169, 169, 200, 200, 227, 227, 230, 230, 248, 248, 299, 299, 313, 313, 346, 346, 386, 386, 421, 421, 426, 426, 469, 469, 500, 500, 706, 706, 709, 709, 758, 758, 873, 873, 941, 941]}}, "density_of_states": {"bin_width_cm-1": 50, "percent_of_modes": [1, 10, 9, 11, 10, 8, 7, 5, 8, 7, 3, 1, 1, 1, 6, 4, 0, 4, 3, 2]}, "mean_frequency_cm-1": 368, "mean_frequency_by_element_cm-1": {"Na": 157, "Ge": 305, "Ta": 176, "O": 461}, "debye_temperature_of_the_mean_frequency_K": 706, "widest_gap_cm-1": 79, "branch_groups": [{"branches": 44, "range_cm-1": [0, 766], "kinetic_energy_percent": {"O": 59, "Na": 14, "Ta": 14, "Ge": 13}}, {"branches": 2, "range_cm-1": [845, 909], "kinetic_energy_percent": {"O": 96}}, {"branches": 2, "range_cm-1": [917, 962], "kinetic_energy_percent": {"O": 95}}], "zero_point_energy_meV_per_atom": 68.5, "vibrational_free_energy_meV_per_atom": {"50 K": 68, "100 K": 66, "200 K": 56, "298 K": 38, "600 K": -52, "1000 K": -227}, "vibrational_entropy_J_per_K_mol_atoms": {"50 K": 1.7, "100 K": 5.8, "200 K": 14.1, "298 K": 20.9, "600 K": 35.6, "1000 K": 47.7}, "isochoric_heat_capacity_J_per_K_mol_atoms": {"50 K": 3.5, "100 K": 8.7, "200 K": 15.3, "298 K": 18.8, "600 K": 22.9, "1000 K": 24.1}, "isochoric_specific_heat_at_298_K_J_per_g_K": 0.422, "mean_on_site_force_constant_N_per_m": {"Na": 40, "Ge": 586, "Ta": 506, "O": 260}, "rms_displacement_along_one_axis_at_298_K_Å": {"Na": 0.158, "Ge": 0.068, "Ta": 0.069, "O": 0.094}, "rms_displacement_along_one_axis_at_0_K_Å": {"Na": 0.076, "Ge": 0.035, "Ta": 0.029, "O": 0.058}, "rms_displacement_by_axis_at_298_K_Å": {"Na": {"a": 0.145, "b": 0.096, "c": 0.221}, "Ge": {"a": 0.069, "b": 0.063, "c": 0.074}, "Ta": {"a": 0.072, "b": 0.069, "c": 0.069}, "O": {"a": 0.092, "b": 0.09, "c": 0.095}}}, "structure": {"cell": {"a": 6.851, "b": 8.914, "c": 7.412, "beta": 114.89}, "sites": [["Na", "4e", 0, 0.3264, 0.25], ["Ge", "4e", 0, 0.6823, 0.25], ["Ta", "4a", 0, 0, 0], ["O", "4e", 0, 0.0665, 0.25], ["O", "8f", 0.0976, 0.2058, 0.6118], ["O", "8f", 0.1957, 0.4391, 0.911]], "relaxed_in": "r²SCAN", "starting_structure": "a measured one from the Crystallography Open Database"}, "ground_state": {"method": "r²SCAN", "program": "dft", "energy_above_hull_meV_per_atom": 0, "magnetic_order": "none"}, "notes_on_the_results": {"notes": ["For the interpolation, each force constant, apart from the dipoles' part, which is summed by Ewald's method, is shared among its pair's periodic images, with weights that fall as the seventh power of their distance, and the shares are then adjusted to meet Born and Huang's conditions of rotational invariance and zero stress. That leaves the modes at the superlattice's own wavevectors as they were calculated.", "Calculated apart, the lowest mode is 25 cm⁻¹ at q = (0, 1/3, 0), where the interpolation gives 28.", "The optical frequencies at Γ are without the shift of the longitudinal modes, which takes none above the highest.", "The zone's boundary is listed only where a wave doubles the cell. The softest mode there has 71% of its kinetic energy on Ta and 24% on Na. Na moves furthest.", "The dispersion's lines are in the reciprocal axes of the conventional cell, and run from Γ up to the wave that doubles the primitive cell. A point with * is interpolated, which is least sure for the lowest branches, and can make a real mode imaginary, or an imaginary one real. At ζ = 0 the longitudinal modes have their shift for that direction."]}, "run_times": {"this_property": ["r²SCAN single point, 32 runs (16 atoms): from 15 s to 25 s (both of those: 4×4×4 k-mesh) on 4 vCPUs (AMD EPYC), summing to 11 min.", "r²SCAN single point, 105 runs: from 11 s (32 atoms, 32 k-points) to 50 s (96 atoms, 12 k-points) on 16 vCPUs, summing to 31 min.", "r²SCAN DFPT permittivity and Born charges with their ground state (16 atoms, 48 k-points, further k-points of its own for the field's response): 20 s on 16 vCPUs (AMD EPYC).", "phonopy, phonon spectrum and thermal properties from given force constants (16 atoms): 16 s on 4 vCPUs (Intel Xeon).", "phonopy, phonon spectrum and thermal properties from given force constants (16 atoms): 25 s on 1 vCPU (Intel Xeon).", "phonopy, phonon density of states from given force constants (16 atoms): 9 s on 1 vCPU (Intel Xeon).", "phonopy, phonon dispersion from given force constants (16 atoms): 1 s on 1 vCPU (Intel Xeon).", "Together these used 9.0 vCPU-hours."]}}